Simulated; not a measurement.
{"formula": "Sr2RhAg2", "space_group": "C2/m", "property": "optical response and colour of a metal", "method": {"name": "r²SCAN", "program": "dft", "known_error": "In our tests on 21 metals, its reflectance near 633 nm missed the measured one by 4 percentage points in the median, but by 19 to 28 in copper, TiN and AuAl₂, and in an earlier test by 38 in VN."}, "notes": ["The spectrum is that of independent particles, without local fields or spin–orbit coupling. The free electrons' damping isn't calculated, but taken as 0.1 eV. The transitions between bands are smeared by 0.1 eV, and their lifetimes, which would smooth peaks and dips, are left out.", "A reflectance is a flat surface's at normal incidence, and the colour is that of its mirror reflection in daylight. They and ε are means over polarisations. The film is free-standing and has that mean ε, and the sunlight is AM1.5G. The sphere is far smaller than the wavelength, and a value for a range is a mean over photon energy.", "r²SCAN puts the filled d bands of Ag too high, so any transitions from them begin too low, in a true metal by some tenths of an eV.", "The lowest plasmon is taken as the first energy at which ε₁ rises through zero with an ε₂ under 2, or under 5 if that zero is sharp. The strongest peak of energy loss can lie far higher."], "values": {"unscreened_plasma_energy_of_free_electrons_eV": 3.0, "least_unscreened_plasma_energy_over_polarisations_eV": 2.39, "polarisation_of_plasmon_and_onset": "in the direction in which the crystal conducts best", "lowest_plasmon_eV": 7.35, "interband_onset_eV": null, "reflectance_percent": {"450 nm": 48, "550 nm": 49, "633 nm": 50, "650 nm": 50}, "permittivity_at_633_nm": {"ε1": -1.1, "ε2": 13}, "interband_ε2": {"0.5 eV": 41, "0.75 eV": 31, "1 eV": 24, "1.25 eV": 17, "1.5 eV": 16, "2 eV": 13, "3 eV": 8.7, "5 eV": 2.8}, "plasmonic_quality_−ε1/ε2_at_633_nm": 0.08, "colour_CIELAB": {"L*": 76, "a*": 0, "b*": 1, "C*": 1}, "sunlight_absorbed_by_an_opaque_piece_percent": 47, "daylight_through_a_10_nm_film_percent": 35, "width_of_hyperbolic_range_eV": 0.0, "absorption_of_a_small_sphere_in_water_um2_per_um3": {"400 to 700 nm": 23, "700 to 1350 nm": 7.4}, "mean_interband_ε2_from_800_to_2500_nm": 25}, "structure": {"cell": {"a": 11.202, "b": 4.334, "c": 11.739, "beta": 112.54}, "sites": [["Sr", "4i", 0.0052, 0, 0.1609], ["Sr", "4i", 0.194, 0, 0.6284], ["Rh", "4i", 0.3108, 0, 0.1898], ["Ag", "4i", 0.307, 0, 0.9502], ["Ag", "4i", 0.4725, 0, 0.6069]], "relaxed_in": "r²SCAN", "starting_structure": "a calculated one from the Alexandria database"}, "ground_state": {"method": "r²SCAN", "program": "dft", "energy_above_hull_meV_per_atom": 81, "magnetic_order": "none"}, "notes_on_the_results": {"notes": ["The free electrons' plasma energy is 3.00 eV (3.7 at 35° from c, 2.7 at 13° from a and 2.4 along b). The plasmon is given for light polarised in the direction in which the crystal conducts best. That polarisation's ε₁ first rises through zero at 5.46 eV, but with an ε₂ of 2.1 that is too damped to count as a plasmon. With such a loss a zero counts only if its width is under a fifth of its energy, and this one's width is 3.24 eV. The lowest zero that is sharp, or has little loss, is the plasmon at 7.35 eV.", "For light polarised in the direction in which the crystal conducts best, the ε₂ of the transitions between bands is already over 1 at 0.3 eV, the lowest energy that is looked at, so no onset is given. A clear window, in which it stays under 1 just above the plasmon, is looked for only where the plasmon lies under 5 eV.", "At 633 nm, by axis, ε is −7.0 + 13i at 38° from c, 0.29 + 15i along b and 3.2 + 12i at 15° from a. Depending on the polarisation, the reflectance runs from 41 to 60%, a contrast of 19 points.", "Between 0.5 and 5 eV, a small sphere of it in water absorbs with its most prominent peak at 4.17 eV, where its cross-section for each volume is 102 μm² per μm³ and ε is −2.1 + 2.8i for the polarisation that absorbs most. The sphere's plasmon needs ε₁ near −3.5 and a small ε₂.", "From 0.56 eV to 3.30 eV, ε₁ is negative for one polarisation and positive for another, and that is the widest of several such stretches. But to count as hyperbolic it has to be larger in size than ε₂ in both, and no such range is 0.05 eV wide. Within that stretch it comes nearest at 1.20 eV, where ε is −12 + 22i nearly perpendicular to the ab plane and 6.4 + 14i at 8° from a."]}, "run_times": {"this_property": ["r²SCAN single point with independent-particle optics (10 atoms, 240 k-points, 120-point k-mesh for the optics, 179 bands, k·p interpolation between the k-points): 66 s on 16 vCPUs (Intel Xeon)."]}}